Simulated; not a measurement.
{"formula": "La2Co3", "space_group": "Immm", "property": "relaxed structure and formation energy", "method": {"name": "r²SCAN", "program": "dft", "known_error": "On magnetic metals in our tests, it missed measured formation enthalpies by 0.08 eV per atom and volumes by 2% on average. Its competing phases and elements may have used any of our builds. Put on one zero, their energies agreed within 0.13 meV per atom in nine of ten, but about one magnetic run in fifty ended in another state."}, "notes": ["A learned potential took the relaxation's first steps, and DFT finished it. No distortion of lower symmetry was looked for, except any that an order of spins or orbitals brings, so the crystal may be unstable against one.", "The hull is built from a list of measured and predicted phases of these elements, in the same method. Most of those were relaxed by a learned potential and then loosely by DFT, which in a few left the potential's cell as it was.", "In our tests the cohesive energies of 22 transition metals missed by 0.4 eV per atom on average, and a compound carries its elements' errors in proportion.", "The states at the Fermi level are averaged over about 0.1 eV.", "A label such as Co1 counts that element's sites, in the structure's order.", "The formation energy is relative to double hcp La and ferromagnetic fcc Co (lower in r²SCAN than its usual form).", "r²SCAN puts the magnetic metals Cr, Fe and Co too low in energy beside many of their compounds, so one that has been made can seem unstable, most of all where that element is among its competing phases. In our tests, the formation energies of CoSb, Co₂P, Zr₂Co, HfCo₂, FeGe, FeSi and Cr₃Si lay about 0.1 to 0.2 eV per atom above measured ones, but those of Pt's alloys with Cr or Fe (CrPt₃, FePt, FePt₃ and Fe₃Pt) lay about as far below.", "r²SCAN can give a metal moments that are too large, or that the real one lacks, and can choose the wrong order."], "structure": {"cell": {"a": 4.333, "b": 4.781, "c": 9.59}, "sites": [["La", "4i", 0, 0, 0.3152], ["Co", "2b", 0, 0.5, 0.5], ["Co", "4g", 0, 0.2514, 0]], "relaxed_in": "r²SCAN", "before_relaxation": {"source": "a calculated one from the Alexandria database", "space_group": "Immm", "cell": {"a": 4.139, "b": 5.225, "c": 8.838}, "sites": [["La", "4i", 0, 0, 0.3113], ["Co", "2b", 0, 0.5, 0.5], ["Co", "4g", 0, 0.2302, 0]]}}, "values": {"formation_energy_eV_per_atom": -0.018, "energy_above_hull_meV_per_atom": 38, "cohesive_energy_eV_per_atom": 4.43, "band_gap_eV": 0.0, "states_at_fermi_level_per_eV_per_atom": 0.57, "unenhanced_sommerfeld_coefficient_mJ_per_K2_per_mol_of_atoms": 1.35, "density_g_per_cm3": 7.6, "volume_Å3_per_atom": 19.86, "magnetic_order": "antiferromagnetic", "kind_of_order_is_decided_in_this_method": true, "net_moment_μB_per_formula_unit": 0.0, "dimensions_of_bonding": 3, "is_polar": false, "nearest_neighbours_Å": {"Co–Co": 2.38, "La–Co": 2.98}, "neighbours": {"La": "10 Co (8 at 2.98 to 3.25 and 2 at 3.72 Å) and 5 La (4 at 3.46 and 1 at 3.54 Å)", "Co1": "4 Co at 2.48 Å and 8 La (4 at 2.98 and 4 at 3.72 Å)", "Co2": "4 Co (1 at 2.38, 1 at 2.40 and 2 at 2.48 Å) and 6 La (4 at 3.04 and 2 at 3.25 Å)"}, "lowest_mixture_of_other_formulas": [{"formula": "LaCo", "space_group": "P6_3/mmc", "share_of_atoms": 0.6, "formation_energy_eV_per_atom": -0.07, "structure_is_from": "our own calculations"}, {"formula": "LaCo3", "space_group": "R-3m", "share_of_atoms": 0.4, "formation_energy_eV_per_atom": -0.036, "structure_is_from": "Alexandria"}], "energy_above_that_mixture_meV_per_atom": 38}, "measured": ["Measured on La2Co3 (Cmce): volume 19.59 Å³/atom (diffraction)."], "notes_on_the_results": {"notes": ["Another structure of this formula, a measured one (COD 1524411) in space group Cmce, lies 1 meV per atom below the crystal, which counts as a tie, and has nearly the same volume."]}, "run_times": {"relaxation_and_ground_state": ["The learned potential PET-OMat, first guess at the structure, which DFT may not use (5 atoms): 15 s on 4 vCPUs (Intel Xeon).", "r²SCAN single point, 13 runs: from 8 s (5 atoms, 432 k-points, light settings) to 36 s (5 atoms, 576 k-points, spin-polarised, light settings) on 4 vCPUs, summing to 4.4 min.", "r²SCAN single point, 9 runs (10 atoms, spin-polarised): from 6 s (216 k-points, light settings) to 18 s (240 k-points, light settings) on 16 vCPUs, summing to 1.8 min.", "r²SCAN relaxation, 5 runs (spin-polarised): from 5 s (5 atoms, 432 k-points, 4 steps) to 96 s (10 atoms, 240 k-points, 14 steps) on 16 vCPUs, summing to 2.7 min.", "r²SCAN single point with band energies (10 atoms, 448 k-points, bands at 210 k-points, spin-polarised): 32 s on 16 vCPUs (Intel Xeon).", "Together these used 99 vCPU-minutes."]}}